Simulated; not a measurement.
{"formula": "CaZnOSe", "space_group": "P6_3mc", "property": "dielectric response", "method": {"name": "r²SCAN perturbation theory, at 0 K", "program": "dft", "known_error": "In our tests against measurements, in r²SCAN, electronic permittivities of main-group and closed-shell compounds were typically 4% too high (65 crystals), and static ones under 20 were 4% off (85, mostly measured at room temperature)."}, "notes": ["The indices and the reflectance, at normal incidence, hold well below the gap and above the vibrations, and the polarisability is by Clausius and Mossotti's relation. A single permittivity is a mean over directions, and the single index and the reflectance follow from the mean electronic permittivity. The principal indices are listed lowest first, and the birefringence is their spread.", "Tensors have x along a and y in the plane of a and b, and a Born tensor is that of the atom at its site's listed position, with a row for each direction of the field.", "The listed frequencies are harmonic, at Γ and transverse, with each degenerate set given once. Stability away from Γ wasn't calculated.", "The static permittivity is for a cell that keeps its shape, so it leaves out any part from a piezoelectric strain.", "The remaining notes are on the crystal's structure and ground state.", "The gap in r²SCAN is typically 20 to 30% too narrow, by our tests."], "values": {"static_permittivity": 11.1, "electronic_permittivity": 4.89, "ionic_permittivity": 6.17, "refractive_index": 2.21, "principal_refractive_indices": [2.078, 2.276, 2.276], "birefringence": 0.198, "reflectance_below_the_gap": 0.142, "electronic_polarisability_Å3_per_formula_unit": 10.1, "static_permittivity_tensor": [[10.9, 0, 0], [0, 10.9, 0], [0, 0, 11.4]], "electronic_permittivity_tensor": [[5.18, 0, 0], [0, 5.18, 0], [0, 0, 4.32]], "born_charges_e": [{"site": "Ca", "mean": 2.52, "tensor": [[2.44, 0, 0], [0, 2.44, 0], [0, 0, 2.68]]}, {"site": "Zn", "mean": 1.95, "tensor": [[2.08, 0, 0], [0, 2.08, 0], [0, 0, 1.68]]}, {"site": "O", "mean": -2.39, "tensor": [[-2.17, 0, 0], [0, -2.17, 0], [0, 0, -2.81]]}, {"site": "Se", "mean": -2.08, "tensor": [[-2.35, 0, 0], [0, -2.35, 0], [0, 0, -1.55]]}], "infrared_active_frequencies_cm-1": [111, 151, 186, 227, 336, 526], "permittivity_that_each_adds": [0.25, 1.81, 1.94, 0.12, 1.63, 0.42], "other_optical_frequencies_cm-1": [56, 95, 105, 161, 186, 246, 338, 606], "highest_polar_longitudinal_frequency_cm-1": 605}, "structure": {"cell": {"a": 3.862, "c": 11.58}, "sites": [["Ca", "2b", "1/3", "2/3", 0], ["Zn", "2a", 0, 0, 0.2161], ["O", "2a", 0, 0, 0.0522], ["Se", "2b", "1/3", "2/3", 0.3035]], "relaxed_in": "r²SCAN", "starting_structure": "a calculated one, made by putting other elements into a structure from the Materials Project or the Crystallography Open Database and relaxing it with the learned potential PET-OMat"}, "ground_state": {"method": "r²SCAN", "program": "dft", "energy_above_hull_meV_per_atom": 24, "magnetic_order": "none"}, "notes_on_the_results": {"notes": ["Of the 6.17 that the ions add to the mean permittivity, 1.94 comes from the vibration at 186 cm⁻¹ (kinetic energy 53% Zn and 47% Se), 1.81 from that at 151 cm⁻¹ (52% Ca and 46% Se) and 1.63 from that at 336 cm⁻¹ (77% O and 22% Ca). The lowest vibration that adds 0.1 or more is at 111 cm⁻¹ (57% Ca, 15% O, 14% Zn and 14% Se), and adds 0.25. The polar vibrations' mean frequency, weighted by what each adds and taken over inverse squares, is 188 cm⁻¹.", "The lowest optical vibration's kinetic energy is 47% Se and 43% Zn, and the highest one's 86% O and 11% Zn."]}, "run_times": {"this_property": ["r²SCAN DFPT Γ-point phonons, permittivity and Born charges with their ground state (8 atoms, 147 k-points, further k-points of its own for the field's response): 30 s on 16 vCPUs (AMD EPYC)."]}}